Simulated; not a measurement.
{"property": "core-level binding energies and their shifts (XPS)", "surface": "bare α-Al₂O₃(0001)", "species": "EtSH (ethanethiol), adsorbed whole. Its S is bonded to 1 Al of the surface.", "structure_from": "r²SCAN+rVV10 in our DFT code relaxed it, after a search with a learned potential. It's the lowest structure found in which the adsorbate stays whole, and its reactions, which may lead lower, weren't searched for. In that functional it lies at -1.42 eV from the clean slab and the free adsorbate.", "series": ["Core levels after adsorption of H2S and the thiols, RSH, on bare α-Al₂O₃(0001), changing the group R", "Core levels after adsorption of ethyl compounds, EtX, on bare α-Al₂O₃(0001), changing the head group X", "Core levels after adsorption of EtSH on bare oxides, changing the oxide", "Core levels after adsorption of EtSH on bare Al₂O₃, changing its form and face", "Core levels after adsorption of EtSH on α-Al₂O₃(0001), changing how the surface is ended"], "slab": "The slab was cut from the bulk crystal, with 4 Al–O₃–Al layers, of which the lowest is held. Its back is bare and relaxed. Here its cell has 56 Al, 84 O, 2 C, S and 6 H in all, on 1.37 nm², which makes 0.73 of the added species per nm².", "definition": "A binding energy is the energy that takes one electron out of that atom's core shell, with the other electrons relaxed and the nuclei held, as in the main line of an X-ray photoelectron spectrum (XPS). It counts from the clean face's vacuum level, with the substrate's own lines held where they are on the clean face, as spectra are aligned in practice. A measured spectrum counts from the sample's Fermi level, and so lies several eV lower, so it's the distances between the lines here, the substrate's included, that compare with one. A shift is this line less the other, so that a positive one is a higher binding energy. Its initial-state part is the change in the depth of the shell's Kohn–Sham level without a hole, and its final-state part is the rest, which is negative where the hole is better screened. Satellites, multiplets and vibrations are left out.", "method": "Plane-wave PAW DFT in VASP 6.6.1, in r²SCAN, HSE06 and PBEsol, all on that one structure, with a cutoff of 450 eV, real-space projectors, Gaussian smearing of 0.05 eV, the Γ point, and the Coulomb kernel cut off across the vacuum. The PAW files are Al_GW, O, C, S_GW and H. Each energy is the difference of two self-consistent total energies, with and without the hole (ΔSCF). The hole is spherical and has no spin, and the rest of the core is frozen. The runs have no spin. The electron leaves the slab. Our own classical correction turns the thin slab, with a hole in every cell, into a thick solid with one hole. It treats the hole as a charge in a layered dielectric (after Komsa and Pasquarello, Phys. Rev. Lett. 110, 095505, 2013), whose permittivity is the slab's own answer to a field in r²SCAN. With a hole the bands' fillings are held, with few or no empty bands, so VASP's warnings of too few bands and of their order are expected. The energy is minimised until a step gains under 3 meV, or for at most 16 steps (twice, if those still gain over 30), in PBEsol from the ground state's orbitals, and then in each other functional from the last one's. That aims at the state which grows out of the ground state, though where the hole pulls an empty level down, electrons can drift into it. Charges are Bader's, from critic2, and count the hole's own. They're only a rough guide to a shift, since a hole makes its atom's basin swell, and the border between two atoms of one element moves easily. So a species' gain of Bader electrons overstates what the hole draws from the slab, most of all where its atom is bonded to the surface. A bond here is a distance within about 0.4 Å of the sum of two covalent radii.", "scale": "The calculation gives only differences, so each functional is made to match one measured line of each element, which no shift depends on: S 2p3/2 at 170.2 eV in H2S gas (as given by Jolly, 1980); C 1s at 290.84 eV in CH4 gas (as given by Wang and Chong, 2025); Al 2p3/2 at 72.7 eV from the Fermi level in aluminium (as given by Preobrajenski et al., 2021), with HSE06 made to match r²SCAN on AlCl3 gas instead; O 1s at 539.9 eV in H2O gas (as given by Ozaki et al., 2016). ", "known_errors": "Our lab check was on OH, water and small molecules on oxides, half of them on TiO₂. r²SCAN missed 14 measured shifts between two lines of one element in one sample by 0.30 eV on average, or 11% of their mean size (HSE06 by 0.31 eV and PBEsol by 0.29 eV), and by 1.1 at most, and had the right sign in 14 of the 14 of 0.2 eV or more. It missed 4 distances between lines of unlike elements by 0.34 eV on average, or 0.16% (HSE06 by 0.26 eV and PBEsol by 0.53 eV), and by 0.5 at most. That met our own marks. It had no case like this one, with such a species on this sort of substrate, so these values' errors may be larger. The scale of Al is set in a metallic crystal, and carries over to other materials less well. On such scales r²SCAN's binding energies of gases were off from measurements by -0.1 to +0.1 eV for Sn, -1.2 to -0.3 eV for Ti, -1.1 to -0.3 eV for Cr, +0.3 to +0.4 eV for Fe and +0.2 to +0.9 eV for Co (at most 0.3%), and no other element was tested. A distance between such a line and another element's has that error too, and shifts between like compounds should be surer. On the molecules by which we chose the PAW files, r²SCAN's shifts differed on average from those of all-electron PySCF, whose whole core relaxes, by 0.29 eV for S (6%; 6 molecules; 0.05 eV in the final-state part alone), 0.05 eV for C (1%; 10 molecules; 0.03 eV in the final-state part alone), 0.15 eV for Al (6%; 6 molecules; 0.09 eV in the final-state part alone) and 0.03 eV for O (2%; 8 molecules; 0.05 eV in the final-state part alone). In tests on a few insulators and semiconductors, a line moved by 0.03 eV on average and 0.16 at most with the holes twice as far apart, at the same coverage (21 holes, in PBEsol); by 0.03 eV on average and 0.10 at most with a thicker slab (9 holes, in PBEsol); by 0.01 eV on average and 0.08 at most with a finer k-mesh (15 holes, in PBEsol); by 0.03 eV on average and 0.13 at most with a cutoff of 600 eV and exact projectors (9 holes, in r²SCAN). Between our thin slabs of one compound, the distance of the substrate's own lines from each other varies by up to about 0.4 eV (0.7 in SrTiO₃). No shift of a surface species from a free molecule was checked against measurements, and such a one also has the error of the face's vacuum level. The lines are for this coverage, and include the field of the species in the other cells. In three PBEsol tests outside metals, a quarter of the coverage moved a line by 0.14 to 0.37 eV, or 14 to 27% of the species' change to the vacuum level. A line also depends on its structure: bonds 0.02 Å shorter moved one molecule's Hf 4f by 0.22 eV.", "substrate": {"about": "Its own lines are of a hole on one atom near the clean slab's middle, which is only 3 Å under its outermost atoms, moved by their initial-state shifts to the mean of that element's atoms there.", "binding_energy_eV": {"Al 2p3/2": {"r²SCAN": 78.69, "HSE06": 78.57, "PBEsol": 78.47}, "O 1s": {"r²SCAN": 535.34, "HSE06": 535.24, "PBEsol": 535.46}}, "electronic_permittivity_in_the_slab's_middle_in_r²SCAN": 3.2, "change_of_the_vacuum_level_from_the_clean_face's_in_r²SCAN_eV": -0.5}, "lines": [{"line": "S 2p3/2", "atom": "S1", "which_is": "S in EtSH, bonded to H and C, and to Al of the surface", "atoms_like_it_with_itself": 1, "bond_lengths_ang": {"H": [1.35], "C": [1.84], "surface Al": [2.41]}, "height_over_the_clean_face's_outermost_heavy_atom_ang": 2.7, "binding_energy_eV": {"r²SCAN": 169.89, "HSE06": 169.93, "PBEsol": 169.87}, "shifts": [{"from": "free EtSH's S bonded to H and C", "eV": {"r²SCAN": 0.72, "HSE06": 0.73, "PBEsol": 0.66}, "initial-state_part_in_r²SCAN_eV": 1.82, "final-state_part_in_r²SCAN_eV": -1.1}], "in_r²SCAN": {"bader_charge_without_and_with_the_hole_e": [-0.17, -0.13], "species'_gain_of_bader_electrons_with_the_hole": 0.13, "correction_for_the_hole's_images_already_included_eV": 2.55}}, {"line": "C 1s", "atom": "C2", "which_is": "C in EtSH, bonded to 2 H, C and S", "atoms_like_it_with_itself": 1, "bond_lengths_ang": {"H": [1.09, 1.09], "C": [1.52], "S": [1.84]}, "height_over_the_clean_face's_outermost_heavy_atom_ang": 2.8, "binding_energy_eV": {"r²SCAN": 291.3, "HSE06": 291.34, "PBEsol": 291.29}, "shifts": [{"from": "free EtSH's C bonded to 2 H, C and S", "eV": {"r²SCAN": -0.24, "HSE06": -0.21, "PBEsol": -0.29}, "initial-state_part_in_r²SCAN_eV": 0.76, "final-state_part_in_r²SCAN_eV": -1.0}], "in_r²SCAN": {"bader_charge_without_and_with_the_hole_e": [-0.1, -1.08], "species'_gain_of_bader_electrons_with_the_hole": 0.11, "correction_for_the_hole's_images_already_included_eV": 2.58}}, {"line": "C 1s", "atom": "C3", "which_is": "C in EtSH, bonded to 3 H and C", "atoms_like_it_with_itself": 1, "bond_lengths_ang": {"H": [1.09, 1.09, 1.09], "C": [1.52]}, "height_over_the_clean_face's_outermost_heavy_atom_ang": 3.0, "binding_energy_eV": {"r²SCAN": 290.57, "HSE06": 290.57, "PBEsol": 290.53}, "shifts": [{"from": "free EtSH's C bonded to 3 H and C", "eV": {"r²SCAN": -0.34, "HSE06": -0.34, "PBEsol": -0.39}, "initial-state_part_in_r²SCAN_eV": 0.59, "final-state_part_in_r²SCAN_eV": -0.93}], "in_r²SCAN": {"bader_charge_without_and_with_the_hole_e": [0.0, -1.11], "species'_gain_of_bader_electrons_with_the_hole": 0.08, "correction_for_the_hole's_images_already_included_eV": 2.61}}, {"line": "Al 2p3/2", "atom": "Al4", "which_is": "surface Al bonded to 3 O, and to S of the species", "atoms_like_it_with_itself": 1, "bond_lengths_ang": {"O": [1.71, 1.72, 1.72], "species S": [2.41]}, "height_over_the_clean_face's_outermost_heavy_atom_ang": 0.3, "binding_energy_eV": {"r²SCAN": 78.41, "HSE06": 78.37, "PBEsol": 78.31}, "shifts": [{"from": "the substrate's own line", "eV": {"r²SCAN": -0.28, "HSE06": -0.21, "PBEsol": -0.16}, "initial-state_part_in_r²SCAN_eV": -0.49, "final-state_part_in_r²SCAN_eV": 0.21}], "in_r²SCAN": {"bader_charge_without_and_with_the_hole_e": [2.45, 2.83], "correction_for_the_hole's_images_already_included_eV": 2.28}}], "agreement_of_the_functionals": {"shifts_whose_sign_they_agree_on": 4, "shifts_whose_sign_they_disagree_on": 0, "their_mean_span": "0.08 eV, or 21% of the shifts' mean size"}, "clean_face's_top_atoms'_binding_energies_in_r²SCAN_eV": ["Al bonded to 3 O, 0.0 Å deep: 79.04", "Al bonded to 6 O, 1.0 Å deep: 78.19", "Al bonded to 6 O, 1.3 Å deep: 78.65"], "structure": {"about": "In Å, with z along the outward normal. The atoms with lines are numbered, and the rest of the species and the slab's nearest atoms follow.", "cell_ang": [[12.576, 0.0, 0.0], [-6.288, 10.891, 0.0], [0.0, 0.0, 21.0]], "atoms": ["S1 0.00 0.00 0.00", "C2 0.27 1.82 0.12", "C3 -1.07 2.50 0.26", "Al4 -0.24 -0.20 -2.39", "H -0.91 3.58 0.34", "H -1.71 2.31 -0.60", "H -1.60 2.18 1.16", "H 0.78 2.13 -0.79", "H 0.91 1.97 0.99", "H 1.29 -0.38 -0.11", "O -1.52 -1.24 -2.85", "O 1.30 -0.78 -2.86", "O -0.51 1.43 -2.86", "O 2.05 1.84 -2.82", "O -2.43 3.39 -2.84", "O 0.44 3.87 -2.82", "Al -1.13 -2.77 -3.70", "Al -2.03 1.86 -3.71", "Al 2.43 0.32 -3.70", "O -3.15 0.77 -2.82", "O -1.77 0.44 -5.00", "O -0.03 -1.83 -5.00", "O 1.07 0.81 -5.00", "O 0.38 -3.20 -2.82", "Al -1.14 4.47 -2.77", "Al -2.91 -0.71 -3.97", "Al 1.54 -2.26 -3.98", "Al 0.65 2.37 -3.99", "Al 3.36 2.91 -2.79", "Al -0.24 -0.20 -5.85"]}, "run_times": ["the ground state of a slab in VASP, in PBEsol and then r²SCAN and then HSE06, with its answer to a field (149 atoms): 1,375 s on 16 vCPUs (Intel Xeon).", "a core hole of a slab in VASP, in PBEsol and then r²SCAN and then HSE06, 4 runs (149 atoms): 854 to 1,202 s each on 16 vCPUs (AMD EPYC)."]}